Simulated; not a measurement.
{"formula": "SrRuCuGe2", "space_group": "I-4m2", "property": "Bader charges", "method": {"name": "r²SCAN, with Bader's analysis of the density", "program": "our DFT code", "known_error": "In our tests on over 100 crystals, our DFT code's and VASP's mean charges of an element differed by 0.01 e in the median, and by about 0.3 e at most, in perchlorates, where our DFT code's match a calculation with all the electrons."}, "notes": ["A Bader charge is not an oxidation state: in a salt it's usually smaller, and in an alloy it also counts how the atoms share the space.", "Our own script averages the atoms' charges, and gives any maximum of the density on a bond between two like atoms of a non-metal or metalloid to those atoms.", "Electrons between the atoms, as in an electride, count as an atom's unless the density has a maximum there."], "values": {"mean_charges_e": {"Sr": 1.39, "Ru": -0.52, "Cu": -0.07, "Ge": -0.4}, "mean_basin_volumes_Å3": {"Sr": 18.1, "Ru": 20.4, "Cu": 14.5, "Ge": 21.0}}, "structure": {"cell": {"a": 4.119, "c": 11.206}, "sites": [["Sr", "2a", 0, 0, 0], ["Ru", "2c", 0, 0.5, 0.25], ["Cu", "2d", 0, 0.5, 0.75], ["Ge", "4e", 0, 0, 0.3673]], "relaxed_in": "r²SCAN", "starting_structure": "a calculated one from the Open Quantum Materials Database"}, "ground_state": {"method": "r²SCAN", "program": "our DFT code", "energy_above_hull_meV_per_atom": 81, "magnetic_order": "none"}, "run_times": {"this_property": ["Our DFT code, r²SCAN single point with Bader charges (5 atoms, 864 k-points): 24 s on 4 vCPUs (AMD EPYC)."]}}